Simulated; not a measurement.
{"formula": "ScMgSn2", "space_group": "P4/mmm", "property": "plasma frequency and Fermi velocity", "method": {"name": "r²SCAN", "program": "The DFT code and BoltzTraP2 26.3.1", "known_error": "In our tests on 28 metals, its plasma frequencies missed the measured ones by 13% in the median and were mostly too high, most of all in the magnets Fe and FeSn, at 1.7 and 2.6 times the measured."}, "notes": ["BoltzTraP2 interpolated the bands from 3495 irreducible k-points. The sums over the Fermi surface are at 300 K, without spin–orbit coupling. The plasma frequency is Drude's, unscreened. All electrons are taken to have one mean free path λ, which isn't calculated. Correlations that make electrons heavier are left out."], "structure": {"cell": {"a": 4.644, "c": 4.206}, "sites": [["Sc", "1a", 0, 0, 0], ["Mg", "1c", 0.5, 0.5, 0], ["Sn", "2e", 0, 0.5, 0.5]], "relaxed_in": "r²SCAN", "starting_structure": "a calculated one from the Alexandria database"}, "values": {"plasma_frequency_eV": 6.28, "rms_fermi_velocity_1e5_m_per_s": 7.89, "resistivity_times_mean_free_path_1e-16_ohm_m2": 10.7, "lowest_plasma_frequency_eV": 5.46, "highest_plasma_frequency_eV": 6.65, "resistivity_times_mean_free_path_along_best_axis_1e-16_ohm_m2": 9.86, "resistivity_times_mean_free_path_along_worst_axis_1e-16_ohm_m2": 13.0}, "ground_state": {"method": "r²SCAN", "program": "dft", "energy_above_hull_meV_per_atom": 62, "magnetic_order": "none"}, "notes_on_the_results": {"notes": ["The plasma frequency is 6.65 eV in the ab plane and 5.46 along c, with a root mean square of 6.28. On their own k-mesh, these sums have 0.55 states per eV and atom at the Fermi level.", "The resistivity times λ is 9.86 × 10⁻¹⁶ Ω m² in the ab plane and 13.0 along c, with a harmonic mean of 10.7."]}, "run_times": {"this_property": ["r²SCAN single point with band energies, 7 runs (4 atoms, 490 k-points): from 5 s (bands at 90 k-points) to 14 s (bands at 512 k-points) on 4 vCPUs (AMD EPYC), summing to 73 s.", "r²SCAN single point with band energies, 2 runs (4 atoms, 490 k-points): 7 s (bands at 1,331 k-points) and 19 s (bands at 3,495 k-points) on 16 vCPUs (AMD EPYC).", "BoltzTraP2, band interpolation and Boltzmann transport, 4 runs (4 atoms, 3 bands): from 10 s (512 irreducible k-points) to 17 s (1,331 irreducible k-points) on 4 vCPUs (AMD EPYC), summing to 50 s.", "BoltzTraP2, band interpolation and Boltzmann transport (4 atoms, 3 bands, 3,495 irreducible k-points): 55 s on 32 vCPUs (AMD EPYC).", "Together these used 44 vCPU-minutes."]}}